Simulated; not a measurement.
{"formula": "K6BiF12", "space_group": "R-3", "property": "band gap", "method": {"name": "HSE06, without phonons or spin–orbit coupling", "program": "dft", "known_error": "In our tests HSE06 and r²SCAN disagreed on which magnets are half-metals, as on Co₂MnSi and Co₂FeSi, and we have no test of one spin's gap against measurement."}, "notes": ["HSE06 exaggerates a metal's splitting of the spins, and can make a half-metal of one that really has no such gap, or no moments.", "The calculation keeps the crystal's symmetry, so it could miss a gap that needs orbitals or charges to order, or atoms to pair.", "The remaining notes are on the crystal's structure and ground state.", "r²SCAN can give a metal moments that are too large, or that the real one lacks, and can choose the wrong order."], "caution": "The crystal's structure or ground state is in some doubt; see the notes after the results.", "values": {"band_gap_eV": 0.0, "gap_of_one_spin_eV": 3.22, "sizes_of_the_largest_moments_within_atomic_spheres_μB": {"F": 0.17}}, "structure": {"cell": {"a": 11.392, "c": 10.66}, "sites": [["K", "18f", 0.0316, 0.2403, 0.6367], ["Bi", "3a", 0, 0, 0], ["F", "18f", 0.027, 0.2292, 0.3943], ["F", "18f", 0.0296, 0.1582, 0.8939]], "relaxed_in": "r²SCAN", "starting_structure": "a calculated one from the Alexandria database"}, "ground_state": {"method": "r²SCAN", "program": "dft", "energy_above_hull_meV_per_atom": 106, "band_gap_eV": 0.0, "band_gap_with_spin_orbit_eV": 0.0, "magnetic_order": "ferromagnetic", "kind_of_order_is_decided_in_this_method": false}, "notes_on_the_results": {"notes": ["It is a half-metal in HSE06: the majority spin has a gap of 3.22 eV, with the Fermi level about 1.1 eV above the gap's lower edge.", "In r²SCAN it is a half-metal too.", "The remaining notes are on the crystal's structure and ground state.", "The magnetic order is undecided, since the lowest states are too close to rank with confidence.", "The ground state's Fermi level lies less than 0.1 eV below a gap of about 1.3 eV, with 1 hole between them for every 19 atoms. The crystal's carriers and moments are those of holes in its anions' p bands. A functional without exact exchange spreads such holes too far, and so can a hybrid on the same symmetric structure. A real crystal would probably trap them, on single anions or in bonds between two, and not be a magnetic metal."]}, "run_times": {"this_property": ["HSE06 single point with band energies (19 atoms, 54 k-points, bands at 7 k-points, spin-polarised): 86 s on 16 vCPUs (AMD EPYC)."]}}